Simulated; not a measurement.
{"formula": "Sr3Fe2OsO9", "space_group": "P-3m1", "property": "Mössbauer parameters", "of": {"nucleus": "189Os"}, "method": {"name": "r²SCAN", "program": "dft", "known_error": "These runs use the DFT code's usual PAW data, as the ground state did."}, "notes": ["The parameters are for atoms at rest. Velocities are for the γ ray of 36.2 keV. They are calculated without the U, on the structure and in the magnetic order that r²SCAN+U gave. The coupling is eQVzz, for the ground level's tabulated quadrupole moment Q of +860 mb (Stone, IAEA, INDC(NDS)-0833, 2021).", "The hyperfine field rests on the calculated magnetic order, leaves out its orbital and dipolar parts, which can be as large, and isn't given as a value. It has hardly been tested at this nucleus, and may be several times off.", "The isomer shift is against a source of ¹⁸⁹Ir, from the density at the nucleus by a straight line that is fitted to the measured shifts of 5 sites. So few sites, none of them in an alloy, make the known error itself unsure, and three of them are complex ions, which we calculated in salts of our own choice. We haven't compared this nucleus's calculated couplings with measured ones.", "Spin–orbit coupling is left out, which can move the gradients at and beside Os. In our tests it moved some heavy elements' by next to nothing, and Bi's in Bi₂Se₃ by over half.", "The gradients are those of the magnetic state, whose order, uneven filling of the orbitals or slight distortion can give a site a gradient or an asymmetry that the structure's symmetry forbids.", "The gradient at Os depends on how its open d shell is filled, which spin–orbit coupling, left out here, can change. In our tests on four salts of Fe with nearly degenerate d orbitals, the splittings were mostly 1.6 to 3 times too large.", "The remaining notes are on the crystal's structure and ground state.", "The magnetic orders were compared without spin–orbit coupling, which is strong on Os, and can change which is lowest.", "r²SCAN+U can choose the wrong magnetic order, or give one to a crystal that really has none."], "caution": "Some of these results are doubtful; see the notes after them.", "structure": {"cell": {"a": 5.562, "c": 6.844}, "sites": [["Sr", "1a", 0, 0, 0], ["Sr", "2d", "1/3", "2/3", 0.3201], ["Fe", "2d", "1/3", "2/3", 0.8459], ["Os", "1b", 0, 0, 0.5], ["O", "3e", 0.5, 0, 0], ["O", "6i", 0.1627, 0.8373, 0.6599]], "relaxed_in": "r²SCAN+U (U = 2.5 eV on Fe)", "starting_structure": "a calculated one from the Alexandria database"}, "values": {"sites": {"Os": {"isomer_shift_mm_per_s": -0.98, "quadrupole_coupling_mm_per_s": 0.48, "contact_hyperfine_field_T": null}}}, "ground_state": {"method": "r²SCAN+U", "program": "dft", "energy_above_hull_meV_per_atom": 0, "magnetic_order": "antiferromagnetic"}, "notes_on_the_results": {"notes": ["At Os, a coarser mesh of k-points changes the quadrupole coupling by 0.26 mm/s.", "So its gradient, in 10²¹ V/m², isn't given as a value: Vzz = +0.67 along c and η = 0.", "At Os the calculation gives a contact hyperfine field of size 112.3 T.", "By Löwdin's projections in the DFT code, Os's d orbitals hold 5.61 electrons, and dxy + dx²−y² − (dxz + dyz)/2 − dz² is −0.01, with z along the axis of Vzz. These counts move charge from anions to cations, so they compare only between sites with like neighbours, and to about 0.03 electron. A positive imbalance makes Vzz more positive, but uneven p orbitals, which aren't counted, often outweigh it.", "The remaining notes are on the crystal's structure and ground state.", "The Os ions lie on a symmetry axis and, by a rough count from the net moment, may have their d level partly filled. Uniform strains that split it led to no clearly lower state, but no run started from a Jahn–Teller distortion that alternates from ion to ion. So r²SCAN+U could have missed a gap that needs such a distortion, or an order of the orbitals or charges.", "The electrons with a U may settle in several states, and this is the lowest that a search found in this cell.", "The ground state's Fermi level lies about 0.6 eV above a gap of about 0.4 eV, with 4 electrons between them for every 30 atoms, and about 0.2 eV below a gap of about 0.6 eV, with 2 holes between them for every 30 atoms.", "The crystal comes out as a metal with its U, which suits insulators: a U favours moments, and an order of charges or orbitals that would open a gap can be missed."]}, "run_times": {"this_property": ["r²SCAN single point with electric field gradients (30 atoms, 243 k-points, spin-polarised): 2.4 min on 4 vCPUs (Intel Xeon).", "r²SCAN single point with electric field gradients on a coarser k-mesh as a check (30 atoms, 144 k-points, spin-polarised): 2.8 min on 4 vCPUs (Intel Xeon).", "r²SCAN single point (30 atoms, 36 k-points, spin-polarised): 66 s on 4 vCPUs (Intel Xeon).", "r²SCAN single point, 2 runs (30 atoms, 243 k-points, spin-polarised): 62 to 64 s each on 16 vCPUs (Intel Xeon).", "Together these used 59 vCPU-minutes."]}}